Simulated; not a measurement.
{"formula": "Rb3I2Cl", "space_group": "P-3m1", "property": "phonon spectrum", "method": {"name": "harmonic phonons by finite displacements in r²SCAN+rVV10", "program": "The DFT code for the forces and phonopy 4.13 for the interpolation, with our own scripts for the force constants and sums", "known_error": "In our tests of r²SCAN on insulators without moments, the highest optical frequency at Γ, without any longitudinal shift, was typically 1.3% from the measured one (91 crystals) and the entropy at 298 K 1.2% (62), with nine in ten within about 6 and 4%, but one soft polar mode was 30% too low."}, "notes": ["The force constants are from frozen waves at 8 distinct wavevectors, on a superlattice that is at least 17 Å across.", "The LO–TO splitting is from Born charges and ε∞ found by perturbation theory with r²SCAN.", "The optical frequencies at Γ are without the shift of the longitudinal modes.", "The sums over the modes are given whether or not the crystal survives to each temperature, and leave out anharmonicity and thermal expansion.", "An instability between the calculated wavevectors could be missed, as could a weak one to a uniform strain.", "The Debye temperature is that of a Debye spectrum with the same mean frequency, and can lie far from the usual one, which rests on the sound waves.", "The dispersion's lines are in the reciprocal axes of the conventional cell, and run from Γ up to the wave that doubles the primitive cell. A point with * is interpolated, which is least sure for the lowest branches, and can make a real mode imaginary. At ζ = 0 the longitudinal modes have their shift for that direction.", "The values leave out spin–orbit coupling.", "The remaining notes are on the crystal's structure and ground state.", "The gap of a halide in r²SCAN+rVV10 is typically 25 to 35% too narrow, by our tests.", "With spin–orbit coupling a gap in r²SCAN+rVV10 is usually too narrow, so it needn't be nearer the real one than the gap without."], "values": {"has_imaginary_modes": false, "highest_frequency_cm-1": 145, "optical_frequencies_at_gamma_cm-1": [44, 44, 53, 53, 54, 69, 75, 75, 80, 80, 92, 101, 112, 112, 129], "highest_longitudinal_frequency_at_gamma_cm-1": 145, "frequencies_at_zone_boundary_cm-1": {"A": [24, 24, 27, 27, 27, 35, 66, 66, 67, 67, 82, 82, 83, 93, 112, 112, 112, 145], "M": [26, 27, 45, 46, 52, 57, 59, 70, 75, 77, 78, 83, 89, 91, 94, 106, 112, 125], "L": [29, 36, 41, 43, 46, 56, 66, 67, 69, 77, 83, 84, 88, 91, 94, 106, 111, 125]}, "dispersion_cm-1": {"(ζ, 0, 0)": {"ζ = 0": [0, 0, 0, 44, 44, 53, 53, 54, 69, 75, 75, 80, 87, 92, 101, 112, 129, 138], "ζ = 1/8*": [14, 16, 25, 37, 40, 46, 58, 66, 71, 72, 76, 82, 89, 91, 98, 112, 124, 137], "ζ = 1/4*": [26, 30, 33, 35, 39, 49, 66, 68, 69, 77, 82, 83, 87, 88, 94, 112, 113, 133], "ζ = 3/8*": [28, 29, 40, 41, 47, 55, 63, 71, 72, 77, 81, 83, 86, 90, 94, 107, 112, 128], "ζ = 1/2": [26, 27, 45, 46, 52, 57, 59, 70, 75, 77, 78, 83, 89, 91, 94, 106, 112, 125]}, "(ζ, ζ, 0)": {"ζ = 0": [0, 0, 0, 44, 44, 53, 53, 54, 69, 75, 75, 80, 87, 92, 101, 112, 129, 138], "ζ = 1/6": [22, 30, 31, 46, 48, 52, 60, 67, 69, 81, 82, 84, 87, 88, 93, 110, 114, 131], "ζ = 1/4*": [32, 37, 38, 49, 51, 53, 65, 67, 77, 77, 80, 86, 87, 88, 91, 106, 115, 123], "ζ = 1/3": [38, 40, 40, 47, 47, 59, 63, 75, 75, 79, 79, 86, 87, 88, 88, 105, 118, 118], "ζ = 1/2": [26, 27, 45, 46, 52, 57, 59, 70, 75, 77, 78, 83, 89, 91, 94, 106, 112, 125]}, "(0, 0, ζ)": {"ζ = 0": [0, 0, 0, 44, 44, 53, 53, 54, 70, 75, 75, 80, 80, 101, 109, 112, 112, 145], "ζ = 1/8*": [6, 6, 8, 42, 42, 52, 55, 55, 72, 74, 74, 81, 81, 100, 110, 112, 112, 145], "ζ = 1/4*": [13, 13, 15, 37, 37, 46, 59, 59, 72, 72, 77, 81, 81, 98, 111, 112, 112, 145], "ζ = 3/8*": [19, 19, 23, 31, 31, 39, 63, 63, 70, 70, 81, 82, 82, 94, 112, 112, 112, 145], "ζ = 1/2": [24, 24, 27, 27, 27, 35, 66, 66, 67, 67, 82, 82, 83, 93, 112, 112, 112, 145]}}, "density_of_states": {"bin_width_cm-1": 10, "percent_of_modes": [0, 1, 6, 8, 11, 7, 9, 13, 18, 8, 4, 7, 4, 2, 0]}, "mean_frequency_cm-1": 72, "mean_frequency_by_element_cm-1": {"Rb": 71, "I": 57, "Cl": 107}, "debye_temperature_of_the_mean_frequency_K": 139, "widest_gap_cm-1": 0, "zero_point_energy_meV_per_atom": 13.4, "vibrational_free_energy_meV_per_atom": {"50 K": 11, "100 K": 0, "200 K": -38, "298 K": -88, "600 K": -287, "1000 K": -610}, "vibrational_entropy_J_per_K_mol_atoms": {"50 K": 13.5, "100 K": 27.7, "200 K": 44.0, "298 K": 53.8, "600 K": 71.2, "1000 K": 83.9}, "isochoric_heat_capacity_J_per_K_mol_atoms": {"50 K": 17.4, "100 K": 22.6, "200 K": 24.3, "298 K": 24.7, "600 K": 24.9, "1000 K": 24.9}, "isochoric_specific_heat_at_298_K_J_per_g_K": 0.271, "mean_on_site_force_constant_N_per_m": {"Rb": 28, "I": 28, "Cl": 25}, "rms_displacement_along_one_axis_at_298_K_Å": {"Rb": 0.185, "I": 0.187, "Cl": 0.182}, "rms_displacement_along_one_axis_at_0_K_Å": {"Rb": 0.058, "I": 0.053, "Cl": 0.071}, "rms_displacement_by_axis_at_298_K_Å": {"Rb": {"c": 0.187, "perpendicular to c": 0.184}, "I": {"c": 0.185, "perpendicular to c": 0.187}, "Cl": {"c": 0.186, "perpendicular to c": 0.18}}}, "structure": {"cell": {"a": 4.974, "c": 12.221}, "sites": [["Rb", "1a", 0, 0, 0], ["Rb", "2d", "1/3", "2/3", 0.3603], ["I", "2d", "1/3", "2/3", 0.8196], ["Cl", "1b", 0, 0, 0.5]], "relaxed_in": "r²SCAN+rVV10", "starting_structure": "a calculated one from the Open Quantum Materials Database"}, "ground_state": {"method": "r²SCAN+rVV10", "program": "dft", "energy_above_hull_meV_per_atom": 13, "magnetic_order": "none"}, "notes_on_the_results": {"notes": ["The zone's boundary is listed only where a wave doubles the cell. The softest mode there has 61% of its kinetic energy on I and 39% on Rb, and moves the atoms mostly perpendicular to c. Rb moves furthest.", "The spectrum has no gap wider than 6 cm⁻¹."]}, "run_times": {"this_property": ["r²SCAN+rVV10 single point, 9 runs (6 atoms, 72 k-points): 5 to 11 s each on 4 vCPUs (AMD EPYC), summing to 89 s.", "r²SCAN+rVV10 single point, 33 runs: from 5 s (12 atoms, 36 k-points) to 82 s (36 atoms, 12 k-points) on 16 vCPUs, summing to 9.9 min.", "r²SCAN DFPT permittivity and Born charges with their ground state (6 atoms, 50 k-points, further k-points of its own for the field's response): 11 s on 4 vCPUs (AMD EPYC).", "phonopy, phonon spectrum and thermal properties from given force constants (6 atoms): 2 s on 4 vCPUs (AMD EPYC).", "phonopy, phonon density of states from given force constants (6 atoms): 2 s on 4 vCPUs (AMD EPYC).", "phonopy, phonon dispersion from given force constants (6 atoms): 2 s on 4 vCPUs (AMD EPYC).", "Together these used 2.7 vCPU-hours."]}}